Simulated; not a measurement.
{"formula": "Ba6AsSe2I3", "space_group": "C2/m", "property": "plasma frequency and Fermi velocity", "method": {"name": "r²SCAN+rVV10", "program": "The DFT code and BoltzTraP2 26.3.1", "known_error": "In our tests on 28 metals, its plasma frequencies missed the measured ones by 13% in the median and were mostly too high, most of all in the magnets Fe and FeSn, at 1.7 and 2.6 times the measured."}, "notes": ["BoltzTraP2 interpolated the bands from 366 irreducible k-points. The sums over the Fermi surface are at 300 K, without spin–orbit coupling. The plasma frequency is Drude's, unscreened. All electrons are taken to have one mean free path λ, which isn't calculated. Correlations that make electrons heavier are left out."], "structure": {"cell": {"a": 8.215, "b": 14.244, "c": 8.506, "beta": 108.78}, "sites": [["Ba", "4i", 0.2574, 0, 0.7843], ["Ba", "8j", 0.2361, 0.1646, 0.2148], ["As", "2a", 0, 0, 0], ["Se", "4g", 0, 0.3335, 0], ["I", "2d", 0, 0.5, 0.5], ["I", "4h", 0, 0.1676, 0.5]], "relaxed_in": "r²SCAN+rVV10", "starting_structure": "a calculated one from the Alexandria database"}, "values": {"plasma_frequency_eV": 2.96, "rms_fermi_velocity_1e5_m_per_s": 5.92, "resistivity_times_mean_free_path_1e-16_ohm_m2": 34.1, "lowest_plasma_frequency_eV": 2.73, "highest_plasma_frequency_eV": 3.09, "resistivity_times_mean_free_path_along_best_axis_1e-16_ohm_m2": 31.9, "resistivity_times_mean_free_path_along_worst_axis_1e-16_ohm_m2": 37.8}, "ground_state": {"method": "r²SCAN+rVV10", "program": "dft", "energy_above_hull_meV_per_atom": 0, "magnetic_order": "none"}, "notes_on_the_results": {"notes": ["The plasma frequency is 3.09 eV along b, 3.05 at 12° from a and 2.73 at 12° from the normal to the ab plane, with a root mean square of 2.96. On their own k-mesh, these sums have 0.38 states per eV and atom at the Fermi level.", "The resistivity times λ is 31.9 × 10⁻¹⁶ Ω m² along b, 33.2 at 13° from a and 37.8 at 13° from the normal to the ab plane, with a harmonic mean of 34.1."]}, "run_times": {"this_property": ["r²SCAN+rVV10 single point with band energies, 5 runs (12 atoms, 96 k-points): from 14 s (bands at 55 k-points) to 44 s (bands at 320 k-points) on 16 vCPUs, summing to 2.5 min.", "BoltzTraP2, band interpolation and Boltzmann transport, 3 runs (12 atoms, 5 bands): from 3 s (55 irreducible k-points) to 3 s (366 irreducible k-points) on 4 vCPUs (AMD EPYC), summing to 9 s.", "Together these used 41 vCPU-minutes."]}}